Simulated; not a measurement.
{"formula": "HoFe4Al8", "space_group": "I4/mmm", "property": "relaxed structure and formation energy", "method": {"name": "r²SCAN", "program": "our DFT code", "known_error": "On magnetic metals in our tests, it missed measured formation enthalpies by 0.08 eV per atom and volumes by 2% on average. Its competing phases and elements may have used one too. Put on one zero, their energies agreed within 0.13 meV per atom in nine of ten, but about one magnetic run in fifty ended in another state."}, "notes": ["A learned potential took the relaxation's first steps, and DFT finished it. No distortion of lower symmetry was looked for, except any that an order of spins or orbitals brings, so the crystal may be unstable against one.", "The hull is built from a list of measured and predicted phases of these elements, in the same method. Most of those were relaxed by a learned potential and then loosely by DFT, which in a few left the potential's cell as it was.", "The states at the Fermi level are averaged over about 0.1 eV.", "A label such as Al1 counts that element's sites, in the structure's order.", "Our list of phases has no other structure of this formula, so none was compared.", "Ho is calculated as trivalent, with its 4f electrons held in the core, so their moment and levels are left out. Its PAW file is pslibrary's, regenerated with an added f projector that was set by agreement with VASP.", "Holding 4f in the core leaves false steps in formation energy from one lanthanide to the next. The energy above the hull mostly cancels these steps. r²SCAN puts the magnetic metals Cr, Fe and Co too low in energy beside many of their compounds, so one that has been made can seem unstable, most of all where that element is among its competing phases. In our tests, the formation energies of CoSb, Co₂P, Zr₂Co, HfCo₂, FeGe, FeSi and Cr₃Si lay about 0.1 to 0.2 eV per atom above measured ones, but those of Pt's alloys with Cr or Fe (CrPt₃, FePt, FePt₃ and Fe₃Pt) lay about as far below. A frozen 4f shell overstates the lanthanides' contraction. In our r²SCAN tests against measured cells, insulators' volumes were typically 2% too large with Pr or Nd and 1 to 2% too small with Dy to Tm, against 0.5% too large with Y, La or Lu.", "r²SCAN can give a metal moments that are too large, or that the real one lacks, and can choose the wrong order."], "structure": {"cell": {"a": 8.696, "c": 4.993}, "sites": [["Ho", "2a", 0, 0, 0], ["Fe", "8f", 0.25, 0.25, 0.25], ["Al", "8i", 0.3411, 0, 0], ["Al", "8j", 0.2781, 0.5, 0]], "relaxed_in": "r²SCAN", "before_relaxation": {"source": "a calculated one from the Materials Project", "space_group": "I4/mmm", "cell": {"a": 8.695, "c": 4.984}, "sites": [["Ho", "2a", 0, 0, 0], ["Fe", "8f", 0.25, 0.25, 0.25], ["Al", "8i", 0.3414, 0, 0], ["Al", "8j", 0.2784, 0.5, 0]]}}, "values": {"formation_energy_eV_per_atom": -0.383, "energy_above_hull_meV_per_atom": 0, "band_gap_eV": 0.0, "states_at_fermi_level_per_eV_per_atom": 0.47, "unenhanced_sommerfeld_coefficient_mJ_per_K2_per_mol_of_atoms": 1.1, "density_g_per_cm3": 5.31, "volume_Å3_per_atom": 14.52, "magnetic_order_without_4f_moments": "ferromagnetic", "kind_of_order_is_decided_in_this_method": true, "net_moment_without_4f_moments_μB_per_formula_unit": 7.0, "dimensions_of_bonding": 3, "is_polar": false, "nearest_neighbours_Å": {"Fe–Fe": 2.5, "Fe–Al": 2.52, "Ho–Al": 2.97}, "neighbours": {"Ho": "12 Al (4 at 2.97 and 8 at 3.16 Å) and 8 Fe at 3.32 Å", "Fe": "2 Fe at 2.50 Å, 8 Al (4 at 2.52 and 4 at 2.63 Å) and 2 Ho at 3.32 Å [icosahedron]", "Al1": "4 Fe at 2.63 Å, 9 Al (5 at 2.70 to 2.79 and 4 at 3.17 Å) and 1 Ho at 2.97 Å", "Al2": "4 Fe at 2.52 Å, 6 Al (2 at 2.70, 2 at 2.73 and 2 at 2.79 Å) and 2 Ho at 3.16 Å [distorted icosahedron]"}, "lowest_mixture_of_other_formulas": [{"formula": "HoFe3Al9", "space_group": "C2/m", "share_of_atoms": 0.5, "formation_energy_eV_per_atom": -0.347, "structure_is_by_analogy": true}, {"formula": "HoFe5Al7", "space_group": "Imm2", "share_of_atoms": 0.5, "formation_energy_eV_per_atom": -0.363, "structure_is_from": "the Materials Project"}], "energy_above_that_mixture_meV_per_atom": -28}, "notes_on_the_results": {"notes": ["The formation energy is relative to hcp Ho (taken without spin, though weak 5d moments would lower it by about 20 meV per atom), ferromagnetic bcc Fe and fcc Al.", "The relaxed crystal is itself among the listed phases, one from the Materials Project, and the Materials Project or the COD lists a sample in its space group."]}, "run_times": {"relaxation_and_ground_state": ["The learned potential PET-OMat, first guess at the structure, which DFT may not use (13 atoms): 9 s on 4 vCPUs (AMD EPYC).", "Our DFT code, r²SCAN single point, 4 runs (13 atoms): from 9 s (45 k-points, spin-polarised) to 23 s (256 k-points, spin-polarised, light settings) on 4 vCPUs, summing to 61 s.", "Our DFT code, r²SCAN single point, 10 runs (spin-polarised): from 9 s (13 atoms, 256 k-points, light settings) to 37 s (26 atoms, 128 k-points, light settings) on 16 vCPUs (AMD EPYC), summing to 3.4 min.", "Our DFT code, r²SCAN relaxation, 3 runs (spin-polarised): from 15 s (13 atoms, 180 k-points, 5 steps) to 80 s (26 atoms, 120 k-points, 6 steps) on 16 vCPUs (AMD EPYC), summing to 1.9 min.", "Our DFT code, r²SCAN single point, 4 runs (spin-polarised, light settings): from 18 s (13 atoms, 256 k-points) to 19 s (26 atoms, 128 k-points) on 16 vCPUs (AMD EPYC), summing to 75 s.", "Our DFT code, r²SCAN single point with band energies (13 atoms, 500 k-points, bands at 140 k-points, spin-polarised): 23 s on 16 vCPUs (AMD EPYC).", "Together these used 1.9 vCPU-hours."]}}